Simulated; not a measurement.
{"formula": "NaUBr4", "space_group": "C2/m", "property": "magnetic ground state among collinear orders", "method": {"name": "r²SCAN+rVV10", "program": "dft", "known_error": "On compounds of Ce, Yb and the actinides in our tests, it told rightly whether a magnet has a net moment or is an antiferromagnet in 29 of 41, and gave moments to 30 of 43 that have no magnetic order. Its competing phases and elements may have used any of our builds. Put on one zero, their energies agreed within 0.13 meV per atom in nine of ten, but about one magnetic run in fifty ended in another state."}, "notes": ["The moments are spins alone, and a site's is that within a sphere whose radius is about 0.4 of its atom's shortest bond.", "The values with spin–orbit coupling rest on a further run, with no atom moved and the spins started along c. All the others leave it out. A small change in an actinide's spin doesn't show that the coupling matters little.", "A partly filled 5f shell has several states in r²SCAN, and a calculation can end in one that is up to 0.1 eV per atom above the lowest, with another gap and another ranking of the magnetic orders.", "The moments on uranium are the spins alone, without the orbital moment, which opposes the spin and is usually as large or larger. The real moments on uranium, and their order, may be quite different, or they may vanish.", "r²SCAN puts the filled 5f levels of uranium too high and the empty ones too low, so the real gap may be much wider than r²SCAN's, as it was by 1.5 to 2 eV in our tests of three dioxides.", "With spin–orbit coupling a gap in r²SCAN+rVV10 is usually too narrow, so it needn't be nearer the real one than the gap without."], "caution": "Some of these results are doubtful; see the notes after them.", "structure": {"cell": {"a": 12.681, "b": 4.346, "c": 7.401, "beta": 100.96}, "sites": [["Na", "2a", 0, 0, 0], ["U", "2d", 0, 0.5, 0.5], ["Br", "4i", 0.13, 0, 0.3842], ["Br", "4i", 0.3775, 0, 0.1332]], "relaxed_in": "r²SCAN+rVV10", "starting_structure": "a calculated one from the Alexandria database"}, "values": {"magnetic_order": "ferromagnetic", "kind_of_order_is_decided_in_this_method": false, "net_moment_μB_per_formula_unit": 3.0, "magnetisation_T": 0.17, "site_moments_μB": {"U": 2.74}, "with_spin_orbit": {"sizes_of_spin_moments_μB": {"U": 2.64}, "net_spin_moment_μB_per_formula_unit": 2.9}, "without_it_on_the_same_k_points": {"sizes_of_spin_moments_μB": {"U": 2.74}, "net_spin_moment_μB_per_formula_unit": 3.0}, "list_of_orders": [{"order": "spins opposed in none of the U–U pairs at 4.35 Å, all at 6.70 Å and all at 7.40 Å", "energy_meV_per_magnetic_atom": -0.4}, {"order": "parallel spins", "energy_meV_per_magnetic_atom": 0}, {"order": "spins opposed in none of the U–U pairs at 4.35 Å, none at 6.70 Å and all at 7.40 Å", "energy_meV_per_magnetic_atom": 0.6}, {"order": "spins opposed in none of the U–U pairs at 4.35 Å, all at 6.70 Å and none at 7.40 Å", "energy_meV_per_magnetic_atom": 1.0}, {"order": "spins opposed in all of the U–U pairs at 4.35 Å, half at 6.70 Å and none at 7.40 Å", "energy_meV_per_magnetic_atom": 3.4}]}, "ground_state": {"method": "r²SCAN+rVV10", "program": "dft", "energy_above_hull_meV_per_atom": 75}, "notes_on_the_results": {"notes": ["By their coarse meshes of k-points, the list's energies can be several meV off.", "The magnetic order is undecided, since the lowest states are too close to rank with confidence. One of them has opposed spins and no net moment, and the values are for another.", "This is the lowest state found from 12 collinear starts. The list's distances and energies, per U, are from rougher runs with fewer k-points, on the structure relaxed from parallel spins. With the full k-points, and relaxed only where that promised a gain, the best other state lies 0.3 meV per U higher. The gap depends on the order: in r²SCAN+rVV10 and on the same k-points, another state, with opposed spins and no net moment, has a gap that is 0.15 eV wider. In the rougher runs, an opposed order at +3.4 meV per U has a gap in r²SCAN+rVV10 that is 0.35 eV wider than parallel spins'. The list leaves out further states, from +4.4 up."]}}